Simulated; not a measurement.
{"formula": "Mo2SeS3", "space_group": "P3m1", "property": "electronic permittivity and Born charges", "method": {"name": "HSE06 perturbation theory, with the ions held, on the structure from r²SCAN+rVV10", "program": "dft", "known_error": "In our tests of HSE06 on 19 crystals without moments, the electronic permittivity was typically 2% from the measured one, and at worst 35% too low."}, "notes": ["Those differ slightly, which adds to the error of any difference between the runs, and can by itself fail a check.", "The indices and the reflectance, at normal incidence, hold well below the gap and above the vibrations, and the polarisability is by Clausius and Mossotti's relation. A single permittivity is a mean over directions, and the single index and the reflectance follow from the mean electronic permittivity. The principal indices are listed lowest first, and the birefringence is their spread.", "Tensors have x along a and y in the plane of a and b, and a Born tensor is that of the atom at its site's listed position, with a row for each direction of the field. An element's sites are numbered in the structure's order.", "The structure's stability wasn't tested in HSE06."], "caution": "Some of these results are doubtful; see the notes after them.", "structure": {"cell": {"a": 3.205, "c": 12.595}, "sites": [["Mo", "1a", 0, 0, 0], ["Mo", "1b", "1/3", "2/3", 0.4899], ["Se", "1a", 0, 0, 0.6252], ["S", "1a", 0, 0, 0.3682], ["S", "1b", "1/3", "2/3", 0.1228], ["S", "1b", "1/3", "2/3", 0.8773]], "relaxed_in": "r²SCAN+rVV10", "starting_structure": "a calculated one from the Materials Project"}, "values": {"electronic_permittivity": 11.7, "refractive_index": 3.42, "principal_refractive_indices": [2.388, 3.835, 3.835], "birefringence": 1.447, "reflectance_below_the_gap": 0.3, "electronic_polarisability_Å3_per_formula_unit": 20.9, "electronic_permittivity_tensor": [[14.7, 0, 0], [0, 14.7, 0], [0, 0, 5.7]], "born_charges_e": [{"site": "Mo1", "mean": -0.82, "tensor": [[-0.97, 0, 0], [0, -0.97, 0], [0, 0, -0.52]]}, {"site": "Mo2", "mean": -1.15, "tensor": [[-1.45, 0, 0], [0, -1.45, 0], [0, 0, -0.54]]}, {"site": "Se", "mean": 0.77, "tensor": [[0.98, 0, 0], [0, 0.98, 0], [0, 0, 0.35]]}, {"site": "S1", "mean": 0.37, "tensor": [[0.47, 0, 0], [0, 0.47, 0], [0, 0, 0.16]]}, {"site": "S2", "mean": 0.44, "tensor": [[0.49, 0, 0], [0, 0.49, 0], [0, 0, 0.35]]}, {"site": "S3", "mean": 0.39, "tensor": [[0.48, 0, 0], [0, 0.48, 0], [0, 0, 0.2]]}]}, "ground_state": {"method": "r²SCAN+rVV10", "program": "dft", "energy_above_hull_meV_per_atom": 7, "magnetic_order": "none"}, "notes_on_the_results": {"notes": ["The field's k-mesh was a little too coarse. So HSE06's response is corrected by two thirds of the change that r²SCAN shows from that mesh to a converged one, since HSE06's electronic permittivity changed by about that share in our tests. Uncorrected, the mean electronic permittivity is 11.61.", "Where the gap without exact exchange is narrow or closed, as it is here, HSE06's electronic permittivity can be far off.", "The remaining notes are on the crystal's structure and ground state.", "An estimate puts this formula's other structure higher. It rests on a stored DFT result in the DFT code's r²SCAN, shifted by a fit to the scale of the DFT code's r²SCAN+rVV10. Only the shift depends on a structure that a learned potential relaxed.", "At its size, the gap in r²SCAN+rVV10 is typically 20 to 40% too narrow, by our tests, and can be under half the real one."]}, "run_times": {"this_property": ["HSE06 single point (6 atoms, 98 k-points): 11 s on 16 vCPUs (AMD EPYC).", "HSE06 DFPT permittivity and Born charges with their ground state (6 atoms, 98 k-points): 3.6 min on 16 vCPUs (AMD EPYC).", "r²SCAN DFPT permittivity and Born charges with their ground state (6 atoms, 98 k-points): 42 s on 4 vCPUs (AMD EPYC).", "r²SCAN DFPT permittivity and Born charges with their ground state (6 atoms, 225 k-points, 225-point k-mesh for the density and further k-points of its own for the field's response): 22 s on 4 vCPUs (AMD EPYC 9R45).", "Together these used 66 vCPU-minutes."]}}